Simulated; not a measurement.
{"formula": "Y2Si3O3N4", "space_group": "P-42_1m", "property": "spin–orbit splittings at the band edges", "method": {"name": "r²SCAN with spin–orbit coupling", "program": "dft", "known_error": "In our tests on 11 semiconductors with no atom heavier than tellurium, r²SCAN's split-off energies were typically 5% under the measured ones (in Carrier and Wei, arXiv:cond-mat/0403409), while its gaps are usually too narrow, and its spin splittings have had only one test against measurement (Sakano et al., arXiv:1205.3005)."}, "notes": ["The bands, and so the gap, were made self-consistent with spin–orbit coupling, with no atom moved.", "The remaining notes are on the crystal's structure and ground state.", "The gap in r²SCAN is typically 20 to 30% too narrow, by our tests."], "structure": {"cell": {"a": 7.591, "c": 4.903}, "sites": [["Y", "4e", 0.1702, 0.6702, 0.4965], ["Si", "2a", 0, 0, 0], ["Si", "4e", 0.3551, 0.8551, 0.0549], ["O", "2c", 0, 0.5, 0.8165], ["O", "4e", 0.3688, 0.8688, 0.7218], ["N", "8f", 0.0766, 0.1677, 0.7928]], "relaxed_in": "r²SCAN", "starting_structure": "a calculated one from the Materials Project"}, "values": {"r²SCAN_gap_without_the_coupling_eV": 3.28, "r²SCAN_gap_with_the_coupling_eV": 3.28, "valence_top_at": "Z", "conduction_bottom_at": "Γ", "valence_spin_splitting_meV": 0, "valence_spin_splitting_coefficient_α_eV_Å": "under 0.05", "conduction_spin_splitting_meV": 0, "conduction_spin_splitting_coefficient_α_eV_Å": "under 0.05"}, "ground_state": {"method": "r²SCAN", "program": "dft", "energy_above_hull_meV_per_atom": 26, "magnetic_order": "none"}, "notes_on_the_results": {"notes": ["Without the coupling, neither edge is a threefold level that lies clear of the other bands, so no split-off energy is given.", "Spins at the valence edge: the band's two branches lie within 1 meV of each other. Near Z they have no splitting that is linear in k, or one with a coefficient under 0.05 eV Å. The fit gives about 0.005, which is too small to be resolved here.", "Spins at the conduction edge: the band's two branches lie within 1 meV of each other. Near Γ they have no splitting that is linear in k, or one with a coefficient under 0.05 eV Å."]}, "run_times": {"this_property": ["r²SCAN+SOC single point with band energies (24 atoms, 45 k-points, with a search for the band edges over many further k-points): 62 s on 16 vCPUs (AMD EPYC)."]}}